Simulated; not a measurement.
{"formula": "La3YO6", "space_group": "R-3", "property": "barrier to an ion's migration", "of": {"ion": "O", "charge": -2, "mechanism": "interstitial", "path": "the easiest that leads in all three directions"}, "method": {"name": "r²SCAN in a supercell, on paths from nudged elastic bands in the learned potential PET-MAD", "program": "The DFT code, with UPET 0.3.1 and ASE 3.30 for the paths", "known_error": "For insulators' own interstitials we have compared only four barriers with measurements, and plain r²SCAN was 0.2 to 0.4 eV too low for F in three fluorites, and 0.06 for Ag in AgBr; the highest of those barriers is about 1.0 eV."}, "notes": ["The barrier is the least energy, above the lowest form of one isolated interstitial, at which the hops that were found join into one network in three directions. The energy to make the interstitial, its binding to other defects, and zero-point motion are left out.", "The potential's own figures, the hops' lengths and the size corrections come from structures that the learned potential PET-MAD relaxed and DFT didn't. The potential was trained on r²SCAN, and has no notion of charge.", "Each energy has its own size correction, for the strain between the defect and its periodic copies, which the potential finds in a cell of 180 atoms.", "The search follows a limited number of forms and hops, and can miss a lower path.", "Fixed settings of the search for hops, unless a run says otherwise: BFGS relaxes the defect's forms to 0.015 eV/Å or for 150 steps, whichever comes first. Each hop is first relaxed halfway along, in up to 5 of the roomiest ways past the atoms in between. Only hops that may bear on a barrier, and a few more, get a band, by one of those ways. Another way gets one only if its middle lies below that band's top, so a lower way can be missed. A band starts with 5 to 9 images between its ends, and has springs of 1 eV/Å² and the improved tangent. FIRE moves it to 0.3 eV/Å or for 25 steps, and then, with its top image climbing and looser limits for the others, to 0.04 eV/Å or for 80 steps. A band that passes a resting place is split there. A top image that hasn't settled is then moved on its own, by BFGS. A hop is given up if its ends relax to other places, if over 0.12 eV/Å is left on its top image, or if an atom jumps over 2.2 Å between images. In a larger cell BFGS relaxes each form and saddle to 0.01 eV/Å or for 110 steps, with a saddle kept from moving along its unstable mode, or along its band if none is found. It counts as lost there if its fastest atom's distance to one of its 4 nearest neighbours changes by over 0.3 Å. Any band still running 120 minutes into the search is stopped, and so is any relaxation at 180 minutes.", "Fixed settings of the denser bands in PET-MAD: up to 12 hops that still have no saddle, and may decide the easiest path or the barrier that was asked for, get such bands from two starts, and keep the lower. Those have 7 to 35 images between their ends, whatever number the run has set, and springs of 5 eV/Å². FIRE moves them whole for up to 250 steps, and only then do their top images climb, by BFGS. They are given up 220 minutes into the search, and in this potential the search's other two limits on time are 180 minutes longer than usual.", "Fixed settings of DFT's correction of a hop: it takes up to 10 quasi-Newton steps, which start from the potential's force constants and move no atom over 0.2 Å. They end once the next is predicted to change the energy by under 0.02 eV, or 0.06 after the last that is allowed, and that change is added. A saddle whose first forces reach 0.15 eV/Å (rms) is also tested by a step off it, if any step is left.", "The remaining notes are on the crystal's structure and ground state.", "The gap in r²SCAN is typically 20 to 30% too narrow, by our tests."], "caution": "The crystal's structure or ground state is in some doubt; see the notes after the results.", "values": {"barrier_in_all_three_directions_eV": 1.12, "hops_calculated_in_DFT": [{"between": "form B and form B", "atoms_move_by_Å": [2.99, 1.97], "saddle_above_the_lowest_form_eV": 1.12}, {"between": "form A and form B", "atoms_move_in_step": false, "atoms_move_by_Å": [2.81, 2.47], "saddle_above_the_lowest_form_eV": 1.12}, {"between": "form A and form B", "length_Å": 3.37, "saddle_above_the_lowest_form_eV": 1.12}, {"between": "form A and form A", "atoms_move_by_Å": [4.07, 2.47], "saddle_above_the_lowest_form_eV": 1.23}, {"between": "form B and form B", "atoms_move_by_Å": [2.99, 2.05], "saddle_above_the_lowest_form_eV": 1.28}], "neighbours_of_the_ion_that_moves_farthest": {"at_the_limiting_saddle": "3 La at 2.32 to 2.47 Å, 1 more La at 3.12 Å and 2 Y at 3.19 to 3.63 Å", "nearest_other_atom_there": "O at 2.65 Å", "nearest_La_there_had_they_not_moved": "2.51 to 2.70 Å", "nearest_La_when_it_is_on_its_lattice_site": "3 at 2.37 to 2.52 Å"}, "size_correction_in_the_barrier_eV": 0.06, "by_the_learned_potential_alone": {"barrier_in_all_three_directions_eV": 1.07, "energies_along_the_limiting_hop_without_size_correction_eV": [0.0, 0.0, 0.06, 0.21, 0.4, 0.59, 0.74, 0.84, 0.9, 0.95, 0.99, 1.01, 1.01, 0.98, 0.91, 0.88, 0.91, 0.97, 1.01, 0.96, 0.84, 0.76, 0.76], "limiting_hop_bows_by_Å": 1.1}}, "structure": {"cell": {"a": 10.145, "c": 11.787}, "sites": [["La", "18f", 0.0384, 0.2661, 0.2089], ["Y", "3a", 0, 0, 0], ["Y", "3b", 0, 0, 0.5], ["O", "18f", 0.0274, 0.1845, 0.8776], ["O", "18f", 0.0303, 0.2121, 0.4056]], "relaxed_in": "r²SCAN", "starting_structure": "a calculated one from the Alexandria database"}, "ground_state": {"method": "r²SCAN", "program": "dft", "energy_above_hull_meV_per_atom": 4, "magnetic_order": "none"}, "notes_on_the_results": {"notes": ["The supercell has 60 atoms and repeats every 10.1 Å, with the crystal's lattice held. The interstitial is made by adding O²⁻, against a uniform background charge, so no polaron goes with it.", "As the potential relaxes it, without DFT, the interstitial can rest in several forms. Form A is at (0.00, 0.00, 0.28), with 1 Y at 2.25 Å and 3 La at 2.43 Å. Form B, which is 0.79 eV higher, is at (0.38, 0.23, 0.33), with 1 Y at 2.36 Å, 4 La at 2.42 to 2.83 Å and 4 O at 2.52 to 2.94 Å.", "In the potential, and before any correction for the cell's size, the limiting hop has a resting place on the way, 0.14 eV below the saddle.", "On the potential's interstitial and saddle, r²SCAN found forces of 0.10 eV/Å (rms). Relaxing them in r²SCAN moved atoms by up to 0.03 Å. That took 1 step for the interstitial and 1 step for the saddle.", "Of 33 candidate hops, the potential has a finished band for 17. The search dropped 4 of the 33 beforehand, for lying over about 5 eV halfway or for sliding to another resting place. With no correction for the cell's size, it has the limiting hop's top at 1.01 eV. The lowest hops that this calculation left to the potential are one from form A to form B, in which 2 atoms move together, by 2.59 and 1.97 Å, with its top at 1.16 eV; one from form B to form B, of 2.60 Å along ⟨1 −2 0⟩, at 1.17 eV; one from form A to form B, in which 2 atoms move together, by 4.07 and 2.55 Å, at 1.23 eV. Those with no finished band include one from form B to form B, in which 2 atoms move, by 3.52 and 3.39 Å, whose roughly relaxed middle lies at 1.36 eV.", "The easiest path takes 1.12 eV, by a calculation that rests partly on structures which only the potential relaxed. The search sought no hop to a further resting place, which the potential alone puts 0.87 eV above the lowest form in the cell of 60 atoms. That is below the potential's own top for the 1.12 eV hop, so a path by way of it might be lower.", "In the supercell the potential has 1.01 eV for the saddle that limits its own easiest path, and on the same structures, with no atom moved, a second potential, PET-OMat, has 0.91 eV.", "The remaining notes are on the crystal's structure and ground state.", "Learned potentials relaxed some other structures of this formula and put them higher, and DFT didn't calculate them, so one may still be lower."]}, "run_times": {"this_property": ["The learned potential PET-MAD, relaxations and nudged elastic bands for an interstitial's hops, then single points of the smaller cell in PET-OMat (61 atoms, at least 17 paths, minima and saddles relaxed again with 181 atoms): 2.5 h on 16 vCPUs (AMD EPYC).", "The learned potential PET-MAD, finite-difference Hessian to precondition DFT's steps, 6 runs (61 atoms): 40 to 80 s each on 4 vCPUs (AMD EPYC), summing to 5.5 min.", "r²SCAN single point, 12 runs (61 atoms, 1 k-point, charged cell): 15 to 23 s each on 4 vCPUs (AMD EPYC), summing to 4.2 min.", "Together these used 41 vCPU-hours."]}}